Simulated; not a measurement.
{"property": "binding energies and charge levels of a defect pair", "host": "4H-SiC", "formula": "SiC", "space_group": "P6_3mc", "defect": "B on a site of Si next to C on a site of Si", "symbol": "B_Si–C_Si", "method": "The defects' values and the gaps are calculated by DFT, and not measured. The main ones are the hybrid HSE06's, with r²SCAN's beside them where those were obtained. The program is the DFT code, a plane-wave PAW code, at 420 eV, with one mean-value k-point in each supercell. In every functional the cell is held at r²SCAN's lattice, and the host's sites and the distances between them are r²SCAN's. At each charge r²SCAN relaxed many starts in the small cell (sites, bonds made or broken, spins and random moves), and the best of those in the main cell. HSE06 then relaxed the best few at the charges that might be stable, with further starts where a carrier might settle on one atom. In the main cell the lowest states' energies add r²SCAN's change from that k-point to a 2×2×2 mesh. Charged cells have Kumagai and Oba's correction (Phys. Rev. B 89, 195205), by our own code, with the static permittivity. Band edges are the perfect crystal's in the same functional, a hybrid's from a coarse mesh plus r²SCAN's change to a fine one, and they aren't shifted to the measured gap. As a check of the size, r²SCAN's lowest structures were relaxed again in the large cell. There is no spin–orbit coupling, dispersion term or vibrational energy. Each run's spin is collinear and fixed. Open shells with no net spin were tried only on dangling bonds in a covalent crystal, or where some moments had turned over by themselves. Holes on separate anions were mostly tried only with parallel spins, so their net spin is undecided.", "known_error": "Against 60 measured levels of pairs, most of them in Si and none a deep one in an oxide, this method's HSE06 missed by 0.09 eV on average and by at most 0.42, so close levels or spins may be in the wrong order, and 14 of the 60 came out metastable or at or beyond a band's edge. Against 18 measured binding energies HSE06 missed by 0.21 eV on average and by at most 0.74, nearly always binding too strongly. Other functionals' values weren't checked against measurements. Levels in wide-gap oxides and nitrides are probably less sure, since they move with the share of exact exchange. The large cell moved about 95% of r²SCAN's levels and bindings by 0.09 eV or less, though it tends to move a layered host's further. Searching 61 defects again, with three times the random moves, found a lower state in HSE06 for 5 of them, by 0.2 to 0.5 eV, and at 7 of 183 stable charges.", "definitions": "The two parts are nearest neighbours of their kinds of site, and an interstitial lies beside its partner or on an atom beside it. A binding energy is the separate parts' energy less the pair's, so it's positive where they attract. At a fixed charge the parts share it in the cheapest way that their counted states allow, which may leave a hole (h⁺) or an electron (e⁻) to the crystal. At a given Fermi level each has its own stable charge, and electrons come and go at that level. A neutral defect is the lowest of its neutral state and its charged ones with their carriers given to the crystal, at the band's edge or self-trapped. Each charge has the lowest sites, shape and spin that were found for it, so a level may join states on unlike sites. Levels are thermodynamic. Stable charges, structures and unlabelled values are HSE06's. A level at or just beyond an edge is of a localised state, and may lie inside the real gap, above all where HSE06's is too narrow. Another functional's values are for the same charges, from its own valence band, and may lie outside its own gap. They're left out where no such state was obtained in it, or its lowest isn't counted. A state isn't counted if a carrier has over 30% of its weight spread on the far half of the atoms, so shallow, hydrogen-like levels are missing, and such a donor or acceptor shows as charged across the gap. Nor is one in which the host breaks down at an extreme charge, by joining its anions with more holes than the parts bring or by further atoms leaving their sites, though most that have a milder charge's shape do count, as do most pairs with v_O at +2. Such states weren't searched in full. A state's energy is its cell's less the perfect cell's, with its electrons exchanged at the valence band's top and no reservoir for its atoms. Its nearest atoms are in Å from its middle. An atom's moment is the spin in its share of the cell, which can be a neighbour's dangling bond's. A small v is a vacancy.", "notes_with_values_in_HSE06_unless_they_name_another_method": [], "band_gap_eV": {"HSE06": 3.14, "r2SCAN": 2.6}, "binding_energies": {"at_fixed_charge": [{"reaction": "B_Si(0) + C_Si(0) + h⁺ → B_Si–C_Si(+1)", "binding_eV": {"HSE06": 0.84}}, {"reaction": "B_Si(0) + C_Si(0) → B_Si–C_Si(0)", "binding_eV": {"HSE06": 0.49}}, {"reaction": "B_Si(-1) + C_Si(0) → B_Si–C_Si(-1)", "binding_eV": {"HSE06": -0.05, "r2SCAN": -0.04, "r2SCAN_in_the_large_cell": -0.04}}], "by_fermi_level_in_HSE06": [{"fermi_level": "the valence band's top", "reaction": "B_Si(0) + C_Si(0) → B_Si–C_Si(+1) + e⁻", "binding_eV": {"HSE06": 0.84}}, {"fermi_level": "mid-gap", "reaction": "B_Si(-1) + C_Si(0) → B_Si–C_Si(-1)", "binding_eV": {"HSE06": -0.05}}, {"fermi_level": "the conduction band's bottom", "reaction": "B_Si(-1) + C_Si(0) → B_Si–C_Si(-1)", "binding_eV": {"HSE06": -0.05}}], "between_neutral_defects_in_HSE06": {"binding_eV": {"HSE06": 0.49}, "with_their_carriers_in_the_crystal": []}, "further_apart_in_r2SCAN": {"charge": -1, "about": "Some pairings beyond nearest neighbours, on the nearest pair's kinds of site, each relaxed once at its spin, with no search. A negative energy means that it's bound more strongly.", "pairings": [{"sites_apart_Å": 4.36, "energy_above_the_nearest_pair_eV": {"r2SCAN": -0.05}}, {"sites_apart_Å": 4.36, "energy_above_the_nearest_pair_eV": {"r2SCAN": -0.04}}]}}, "stable_charges_in_HSE06": [1, 0, -1], "charge_transition_levels": [{"transition": "(+1/0)", "above_valence_band_eV": {"HSE06": 0.35, "r2SCAN": -0.05, "r2SCAN_in_the_large_cell": -0.07}, "below_conduction_band_in_HSE06_eV": 2.79}, {"transition": "(0/-1)", "above_valence_band_eV": {"HSE06": 0.84, "r2SCAN": 0.52, "r2SCAN_in_the_large_cell": 0.52}, "below_conduction_band_in_HSE06_eV": 2.3}], "parts_alone": {"B_Si": {"stable_charges_in_HSE06": [0, -1], "charge_transition_levels": [{"transition": "(0/-1)", "above_valence_band_eV": {"HSE06": 0.29}, "below_conduction_band_in_HSE06_eV": 2.85}], "levels_at_or_just_beyond_an_edge_in_HSE06": [{"transition": "(+1/0)", "above_valence_band_eV": {"HSE06": -0.08}, "below_conduction_band_in_HSE06_eV": 3.22}]}, "C_Si": {"stable_charges_in_HSE06": [0], "charge_transition_levels": []}}, "states": [{"method": "HSE06, with r²SCAN's change to the finer mesh in its energy", "charge": 1, "stable_for_fermi_levels_eV": [0.0, 0.35], "net_spin_μB": 0, "structure": "One C lies on a 4-fold site of Si, with 4 C at 1.47 to 1.77 Å. One B lies 0.47 Å from a 4-fold site of Si, with 3 C at 1.62 to 1.63 Å. Those two atoms are 3.45 Å apart.", "energy_eV": {"HSE06": 871.711}, "of_which_Kumagai_Oba_correction_eV": 0.04, "nearest_atoms": ["C -0.82 -1.51 -0.03", "B 0.82 1.51 0.03", "C 0.45 -1.42 -0.76", "C -2.10 -0.80 -0.66", "C -0.75 -1.58 1.56", "C -0.58 1.91 -0.68", "C 2.22 1.92 -0.69", "C 0.82 1.11 1.61", "C -0.56 -3.11 -0.76"], "next_state_found": {"method": "HSE06, with r²SCAN's change to the finer mesh in its energy", "higher_by_eV": {"HSE06": 0.08}, "net_spin_μB": 0, "structure": "One B lies 0.47 Å from a 4-fold site of Si, with 3 C at 1.63 to 1.64 Å. One C lies on a 4-fold site of Si, with 4 C at 1.48 to 1.84 Å. Those two atoms are 3.43 Å apart."}}, {"method": "HSE06, with r²SCAN's change to the finer mesh in its energy", "charge": 0, "stable_for_fermi_levels_eV": [0.35, 0.84], "net_spin_μB": 1, "structure": "One C lies on a 4-fold site of Si, with 4 C at 1.57 to 1.67 Å. One B lies 0.42 Å from a 4-fold site of Si, with 3 C at 1.64 Å. Those two atoms are 3.47 Å apart. Its largest moments, in μB, are 0.67 on C.", "energy_eV": {"HSE06": 872.064}, "of_which_Kumagai_Oba_correction_eV": 0, "nearest_atoms": ["C -0.78 -1.55 -0.07", "B 0.78 1.55 0.07", "C 0.55 -0.97 -0.68", "C -0.63 2.01 -0.63", "C 2.18 2.01 -0.63", "C 0.78 1.19 1.67", "C -2.12 -0.74 -0.62", "C -0.77 -1.52 1.60", "C -0.78 -3.12 -0.63"], "next_state_found": {"method": "HSE06, with r²SCAN's change to the finer mesh in its energy", "higher_by_eV": {"HSE06": 0.03}, "net_spin_μB": 1, "structure": "One B lies 0.40 Å from a 4-fold site of Si, with 3 C at 1.64 to 1.65 Å. One C lies on a 4-fold site of Si, with 4 C at 1.57 to 1.67 Å. Those two atoms are 3.45 Å apart. Its largest moments, in μB, are 0.65 on C."}}, {"method": "HSE06, with r²SCAN's change to the finer mesh in its energy", "charge": -1, "stable_for_fermi_levels_eV": [0.84, 3.14], "net_spin_μB": 0, "structure": "One B lies on a 4-fold site of Si, with 4 C at 1.74 to 1.82 Å. One C lies on a 4-fold site of Si, with 4 C at 1.66 to 1.68 Å. Those two atoms are 2.97 Å apart.", "energy_eV": {"HSE06": 872.899}, "of_which_Kumagai_Oba_correction_eV": 0.288, "nearest_atoms": ["B 0.75 0.43 1.21", "C -0.75 -0.43 -1.21", "C 0.58 -1.23 -1.79", "C -0.77 1.12 -1.79", "C -0.68 -0.40 0.47", "C -2.12 -1.23 -1.78", "C 2.20 -0.39 0.69", "C 0.76 2.10 0.69", "C 0.75 0.43 3.02"]}, {"method": "HSE06, with r²SCAN's change to the finer mesh in its energy", "charge": -2, "stable_for_fermi_levels_eV": null, "net_spin_μB": 1, "structure": "One B lies on a 4-fold site of Si, with 4 C at 1.75 to 1.78 Å. One C lies 0.52 Å from a 4-fold site of Si, with 3 C at 1.57 to 1.58 Å. Those two atoms are 2.66 Å apart. Its largest moments, in μB, are 0.56 on C.", "energy_eV": {"HSE06": 877.065}, "of_which_Kumagai_Oba_correction_eV": 0.878}], "search": {"charges_tried": [-3, -2, -1, 0, 1, 2, 3], "r2SCAN_relaxations_in_the_small_cell": 378, "r2SCAN_relaxations_in_the_main_cell": 42, "HSE06_relaxations": 12}, "host_crystal": {"lattice": "relaxed in r²SCAN", "primitive_cell_Å": ["3.0775 0.0000 0.0000", "-1.5388 2.6652 0.0000", "0.0000 0.0000 10.0765"], "atoms_Å": ["Si 0.0000 0.0000 10.0762", "Si 0.0000 0.0000 5.0380", "Si 0.0000 1.7768 2.5194", "Si 1.5388 0.8884 7.5577", "C 0.0000 0.0000 1.8885", "C 0.0000 0.0000 6.9268", "C 0.0000 1.7768 4.4143", "C 1.5388 0.8884 9.4526"], "static_permittivity_in_r2SCAN_xx_yy_zz": [9.7, 9.7, 10.4], "supercells": {"small": {"atoms": 96, "nearest_image_Å": 10.7}, "main": {"atoms": 160, "nearest_image_Å": 12.3, "matrix": [[0, 4, 0], [2, -1, -1], [-5, -2, 0]], "k_point": [0.188, 0.145, 0.25]}, "large": {"atoms": 320, "nearest_image_Å": 15.9}}}, "run_times": ["search of many r²SCAN relaxations, four at a time, in the small cell, 10 runs (96 atoms): 610 to 1,046 s each on 16 vCPUs (AMD EPYC).", "r²SCAN relaxation, in the main cell, 46 runs: 25 to 101 s each on 8 vCPUs (AMD EPYC, Intel Xeon).", "HSE06 band edges, in the primitive cell (8 atoms): 8 s on 32 vCPUs (AMD EPYC).", "r²SCAN band edges, in the primitive cell, 2 runs (8 atoms): 6 to 10 s each on 32 vCPUs (AMD EPYC).", "HSE06 relaxation, in the main cell, 13 runs: 5 to 12 s each on one H100.", "r²SCAN single point, in the main cell on 2×2×2 k-points, 25 runs: 23 to 80 s each on 16 vCPUs (AMD EPYC).", "r²SCAN single point, in the main cell, 7 runs: 20 to 47 s each on 8 vCPUs (AMD EPYC).", "r²SCAN relaxation, in the large cell: 31 s on 32 vCPUs (AMD EPYC).", "r²SCAN relaxation, in the large cell, 3 runs: 5 to 6 s each on one H100."]}